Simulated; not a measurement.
{"formula": "Au3Sn2Bi3", "space_group": "Cmcm", "property": "optical response and colour of a metal", "method": {"name": "r²SCAN+rVV10", "program": "dft", "known_error": "In our tests on 21 metals, its reflectance near 633 nm missed the measured one by 4 percentage points in the median, but by 19 to 28 in copper, TiN and AuAl₂, and in an earlier test by 38 in VN."}, "notes": ["The spectrum is that of independent particles, without local fields or spin–orbit coupling. The free electrons' damping isn't calculated, but taken as 0.1 eV. The transitions between bands are smeared by 0.1 eV, and their lifetimes, which would smooth peaks and dips, are left out.", "A reflectance is a flat surface's at normal incidence, and the colour is that of its mirror reflection in daylight. They and ε are means over polarisations. The film is free-standing and has that mean ε, and the sunlight is AM1.5G. The sphere is far smaller than the wavelength, and a value for a range is a mean over photon energy.", "r²SCAN+rVV10 puts the filled d bands of Au too high, so any transitions from them begin too low, in a true metal by some tenths of an eV.", "The lowest plasmon is taken as the first energy at which ε₁ rises through zero with an ε₂ under 2, or under 5 if that zero is sharp. The strongest peak of energy loss can lie far higher. Over 8 eV ε₁ often grazes zero, so the plasmon can be many eV wide, and another zero could have counted. Its energy hasn't been tested against measurement."], "values": {"unscreened_plasma_energy_of_free_electrons_eV": 4.72, "least_unscreened_plasma_energy_over_polarisations_eV": 3.52, "polarisation_of_plasmon_and_onset": "along a", "lowest_plasmon_eV": 11.97, "interband_onset_eV": null, "reflectance_percent": {"450 nm": 72, "550 nm": 72, "633 nm": 73, "650 nm": 74}, "permittivity_at_633_nm": {"ε1": -20, "ε2": 30}, "interband_ε2": {"0.5 eV": 123, "0.75 eV": 91, "1 eV": 74, "1.25 eV": 55, "1.5 eV": 45, "2 eV": 29, "3 eV": 13, "5 eV": 5.0}, "plasmonic_quality_−ε1/ε2_at_633_nm": 0.66, "colour_CIELAB": {"L*": 88, "a*": 1, "b*": 0, "C*": 1}, "sunlight_absorbed_by_an_opaque_piece_percent": 26, "daylight_through_a_10_nm_film_percent": 14, "width_of_hyperbolic_range_eV": 0.0, "absorption_of_a_small_sphere_in_water_um2_per_um3": {"400 to 700 nm": 9.5, "700 to 1350 nm": 2.5}, "mean_interband_ε2_from_800_to_2500_nm": 74}, "structure": {"cell": {"a": 4.159, "b": 12.797, "c": 15.029}, "sites": [["Au", "4c", 0, 0.1624, 0.25], ["Au", "8f", 0, 0.1031, 0.5372], ["Sn", "8f", 0, 0.2672, 0.0913], ["Bi", "4c", 0, 0.9228, 0.25], ["Bi", "8f", 0, 0.45, 0.6178]], "relaxed_in": "r²SCAN+rVV10", "starting_structure": "a calculated one from the Alexandria database"}, "ground_state": {"method": "r²SCAN+rVV10", "program": "dft", "energy_above_hull_meV_per_atom": 85, "magnetic_order": "none"}, "notes_on_the_results": {"notes": ["The free electrons' plasma energy is 4.72 eV (5.5 along a, 3.5 along b and 4.9 along c). The plasmon is given for light polarised along a, where the crystal conducts best. With the transitions between bands, the lowest plasmon lies at 11.97 eV, where that polarisation's ε₁ rises through zero and ε₂, with the free electrons' part, is 1.1.", "For light polarised along a, the ε₂ of the transitions between bands is already over 1 at 0.3 eV, the lowest energy that is looked at, so no onset is given. A clear window, in which it stays under 1 just above the plasmon, is looked for only where the plasmon lies under 5 eV.", "At 633 nm, by axis, ε is −21 + 27i along a, −11 + 33i along b and −28 + 32i along c. Depending on the polarisation, it reflects 74% along a, 68% along b and 78% along c, a contrast of 10 points.", "The absorption of a small sphere of it in water has no strong, clear peak between 0.5 and 5 eV, but rises to 99 μm² per μm³ by 5 eV. The sphere's plasmon needs ε₁ near −3.5 and a small ε₂.", "From 0.79 eV to 1.12 eV, ε₁ is negative for one polarisation and positive for another. But to count as hyperbolic it has to be larger in size than ε₂ in both, and no such range is 0.05 eV wide. Within that stretch it comes nearest at 0.96 eV, where ε is −46 + 74i along a, 4.0 + 65i along b and −26 + 97i along c."]}, "run_times": {"this_property": ["r²SCAN+rVV10 single point with independent-particle optics (16 atoms, 225 k-points, 244 bands, k·p interpolation between the k-points): 2.0 min on 16 vCPUs (Intel Xeon)."]}}